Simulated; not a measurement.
{"formula": "BaSr4Tl5", "space_group": "P4/mmm", "property": "relaxed structure and formation energy", "method": {"name": "r²SCAN", "program": "our DFT code", "known_error": "On alloys and other crystals with few anions or none in our tests, it missed measured formation enthalpies by 0.05 eV per atom and volumes by 1.5% on average. Its competing phases and elements may have used any of our builds. Put on one zero, their energies agreed within 0.13 meV per atom in nine of ten, but about one magnetic run in fifty ended in another state."}, "notes": ["A learned potential took the relaxation's first steps, and DFT finished it. No distortion of lower symmetry was looked for, except any that an order of spins or orbitals brings, so the crystal may be unstable against one.", "The values with spin–orbit coupling rest on a further run, with no atom moved and the spins started along c. All the others leave it out. In our tests on six compounds, our DFT code and VASP differed by 0.01 eV per atom on average in the coupling's effect on the formation energy.", "The hull is built from a list of measured and predicted phases of these elements, in the same method. Most of those were relaxed by a learned potential and then loosely by DFT, which in a few left the potential's cell as it was.", "Without spin–orbit coupling, which lowers free atoms of Tl, Pb, Bi and Po, the cohesive energy is too high.", "A label such as Sr1 counts that element's sites, in the structure's order.", "The formation energy is relative to bcc Ba, fcc Sr (ferromagnetic in r²SCAN, unlike the real metal; the moments lower that metal by about 8 meV per Sr atom) and hcp Tl.", "Our list of phases has no other structure of this formula, so none was compared.", "Its gap is called direct or indirect in the zone of the magnetic cell, which is twice as large as the crystal's primitive cell and folds its bands.", "Its two gaps alone don't show whether spin–orbit coupling has inverted the bands.", "r²SCAN can choose the wrong magnetic order, or give one to a crystal that really has none."], "caution": "Some of these results are doubtful; see the notes after them.", "structure": {"cell": {"a": 4.122, "c": 20.661}, "sites": [["Ba", "1a", 0, 0, 0], ["Sr", "2g", 0, 0, 0.2051], ["Sr", "2g", 0, 0, 0.4014], ["Tl", "1d", 0.5, 0.5, 0.5], ["Tl", "2h", 0.5, 0.5, 0.1097], ["Tl", "2h", 0.5, 0.5, 0.3026]], "relaxed_in": "r²SCAN", "before_relaxation": {"source": "a calculated one from the Alexandria database", "space_group": "P4/mmm", "cell": {"a": 4.135, "c": 20.743}, "sites": [["Ba", "1a", 0, 0, 0], ["Sr", "2g", 0, 0, 0.2064], ["Sr", "2g", 0, 0, 0.4021], ["Tl", "1d", 0.5, 0.5, 0.5], ["Tl", "2h", 0.5, 0.5, 0.11], ["Tl", "2h", 0.5, 0.5, 0.3037]]}}, "values": {"formation_energy_eV_per_atom": -0.531, "energy_above_hull_meV_per_atom": 0, "cohesive_energy_eV_per_atom": 2.49, "band_gap_eV": 0.27, "gap_is_direct": false, "least_direct_gap_eV": 0.35, "density_g_per_cm3": 7.14, "volume_Å3_per_atom": 35.1, "magnetic_order": "antiferromagnetic", "kind_of_order_is_decided_in_this_method": true, "net_moment_μB_per_formula_unit": 0.0, "formation_energy_with_spin_orbit_eV_per_atom": -0.581, "band_gap_with_spin_orbit_eV": 0.2, "dimensions_of_bonding": 3, "is_polar": false, "nearest_neighbours_Å": {"Sr–Tl": 3.52, "Ba–Tl": 3.69}, "neighbours": {"Ba": "8 Tl at 3.69 Å, 4 Ba at 4.12 Å and 2 Sr at 4.24 Å", "Sr1": "8 Tl (4 at 3.52 and 4 at 3.54 Å), 5 Sr (1 at 4.06 and 4 at 4.12 Å) and 1 Ba at 4.24 Å", "Sr2": "8 Tl at 3.56 Å and 6 Sr (1 at 4.06, 1 at 4.07 and 4 at 4.12 Å)", "Tl1": "8 Sr at 3.56 Å", "Tl2": "4 Sr at 3.52 Å and 4 Ba at 3.69 Å", "Tl3": "8 Sr (4 at 3.54 and 4 at 3.56 Å)"}, "shortest_distances_of_other_pairs_Å": {"Tl–Tl": 3.98}, "lowest_mixture_of_other_formulas": [{"formula": "SrTl", "space_group": "Pm-3m", "share_of_atoms": 0.8, "formation_energy_eV_per_atom": -0.518, "structure_is_from": "the Materials Project"}, {"formula": "BaTl", "space_group": "Cmcm", "share_of_atoms": 0.2, "formation_energy_eV_per_atom": -0.531, "structure_is_by_analogy": true}], "energy_above_that_mixture_meV_per_atom": -10}, "notes_on_the_results": {"notes": ["The relaxed crystal is itself among the listed phases, one from Alexandria.", "In r²SCAN, a gap as narrow as this crystal's is often half the real one, or less."]}, "run_times": {"relaxation_and_ground_state": ["The learned potential PET-MAD, first guess at the structure, which DFT may not use (10 atoms): 14 s on 4 vCPUs (Intel Xeon).", "Our DFT code, r²SCAN single point, 10 runs (10 atoms): from 11 s (98 k-points, light settings) to 39 s (98 k-points, spin-polarised, light settings) on 4 vCPUs (Intel Xeon), summing to 3.2 min.", "Our DFT code, r²SCAN single point, 9 runs (20 atoms, spin-polarised, light settings): from 15 s (50 k-points) to 36 s (64 k-points) on 16 vCPUs (Intel Xeon), summing to 3.0 min.", "Our DFT code, r²SCAN relaxation, 5 runs: from 7 s (10 atoms, 128 k-points, 4 steps) to 23 s (10 atoms, 288 k-points, 4 steps) on 16 vCPUs (Intel Xeon), summing to 78 s.", "Our DFT code, r²SCAN single point (20 atoms, 49 k-points, spin-polarised, light settings): 50 s on 16 vCPUs (Intel Xeon).", "Our DFT code, r²SCAN single point with band energies, 6 runs (20 atoms, spin-polarised): from 15 s (25 k-points, bands at 12 k-points) to 68 s (81 k-points, bands at 52 k-points) on 16 vCPUs (Intel Xeon), summing to 4.3 min.", "Our DFT code, r²SCAN+SOC single point with band energies, 2 runs (20 atoms, 25 k-points): 52 s (bands at 12 k-points) and 2.0 min (with a search for the band edges over many further k-points) on 16 vCPUs (Intel Xeon).", "Together these used 3.5 vCPU-hours."]}}